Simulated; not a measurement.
{"formula": "V2InSn2", "space_group": "Cmce", "property": "relaxed structure and formation energy", "method": {"name": "r²SCAN", "program": "dft", "known_error": "On magnetic metals in our tests, it missed measured formation enthalpies by 0.08 eV per atom and volumes by 2% on average. Its competing phases and elements may have used any of our builds. Put on one zero, their energies agreed within 0.13 meV per atom in nine of ten, but about one magnetic run in fifty ended in another state."}, "notes": ["A learned potential took the relaxation's first steps, and DFT finished it. No distortion of lower symmetry was looked for, except any that an order of spins or orbitals brings, so the crystal may be unstable against one.", "The values with spin–orbit coupling rest on a further run, with no atom moved and the spins started along c. All the others leave it out.", "The hull is built from a list of measured and predicted phases of these elements, in the same method. Most of those were relaxed by a learned potential and then loosely by DFT, which in a few left the potential's cell as it was.", "In our tests the cohesive energies of 22 transition metals missed by 0.4 eV per atom on average, and a compound carries its elements' errors in proportion.", "The states at the Fermi level are averaged over about 0.1 eV.", "A label such as V1 counts that element's sites, in the structure's order.", "The formation energy is relative to bcc V, tetragonal In and grey Sn.", "r²SCAN puts grey tin, the reference for Sn, about 0.1 eV per atom too far below white tin, the metal (against the real difference in Mehl et al., arXiv:2010.07168). So a metal's formation energy can be about 0.1 eV too high for each Sn atom, as our fit to measured intermetallics also finds, with a wide scatter. That changes its energy above the hull only where elemental Sn is a competing phase.", "r²SCAN can give a metal moments that are too large, or that the real one lacks, and can choose the wrong order.", "r²SCAN's large moments on V made several metals' volumes over 5% too large in our tests."], "caution": "Some of these results are doubtful; see the notes after them.", "values": {"formation_energy_eV_per_atom": -0.045, "energy_above_hull_meV_per_atom": 66, "cohesive_energy_eV_per_atom": 3.7, "band_gap_eV": 0.0, "states_at_fermi_level_per_eV_per_atom": 0.41, "unenhanced_sommerfeld_coefficient_mJ_per_K2_per_mol_of_atoms": 0.97, "density_g_per_cm3": 7.58, "volume_Å3_per_atom": 19.9, "magnetic_order": "antiferromagnetic", "kind_of_order_is_decided_in_this_method": true, "net_moment_μB_per_formula_unit": 0.0, "formation_energy_with_spin_orbit_eV_per_atom": -0.045, "band_gap_with_spin_orbit_eV": 0.0, "states_at_fermi_level_with_spin_orbit_per_eV_per_atom": 0.41, "dimensions_of_bonding": 3, "is_polar": false, "nearest_neighbours_Å": {"V–Sn": 2.72, "V–In": 2.84}, "neighbours": {"V1": "6 Sn (2 at 2.78, 2 at 2.89 and 2 at 2.90 Å), 4 V (2 at 2.88 and 2 at 3.00 Å) and 1 In at 2.95 Å", "V2": "4 Sn (1 at 2.72, 1 at 2.78 and 2 at 2.96 Å), 4 In (2 at 2.84 and 2 at 2.91 Å) and 2 V at 3.00 Å", "In": "5 V (2 at 2.84, 2 at 2.91 and 1 at 2.95 Å), 4 In (2 at 2.88 and 2 at 3.53 Å) and 4 Sn (2 at 3.26 and 2 at 3.37 Å)", "Sn1": "5 V (1 at 2.72, 2 at 2.78 and 2 at 2.96 Å), 4 Sn (1 at 3.25, 1 at 3.33 and 2 at 3.58 Å) and 4 In (2 at 3.26 and 2 at 3.37 Å)", "Sn2": "5 V (1 at 2.78, 2 at 2.89 and 2 at 2.90 Å) and 8 Sn at 3.25 to 3.59 Å"}, "lowest_mixture_of_other_formulas": [{"formula": "V2Sn", "space_group": "I4/mmm", "share_of_atoms": 0.48, "formation_energy_eV_per_atom": -0.17, "structure_is_from": "OQMD"}, {"formula": "V2In5", "space_group": "P4/mbm", "share_of_atoms": 0.28, "formation_energy_eV_per_atom": -0.106, "structure_is_by_analogy": true}, {"formula": "Sn", "share_of_atoms": 0.24}], "energy_above_that_mixture_meV_per_atom": 66}, "structure": {"cell": {"a": 5.764, "b": 20.103, "c": 6.869}, "sites": [["V", "8e", 0.25, 0.1669, 0.25], ["V", "8f", 0, 0.0855, 0.5503], ["In", "8e", 0.25, 0.0201, 0.25], ["Sn", "8f", 0, 0.118, 0.9343], ["Sn", "8f", 0, 0.2236, 0.5769]], "relaxed_in": "r²SCAN", "before_relaxation": {"source": "a calculated one from the Open Quantum Materials Database", "space_group": "Cmce", "cell": {"a": 5.803, "b": 19.778, "c": 6.693}, "sites": [["V", "8e", 0.25, 0.159, 0.25], ["V", "8f", 0, 0.0905, 0.5173], ["In", "8e", 0.25, 0.0126, 0.25], ["Sn", "8f", 0, 0.1179, 0.9215], ["Sn", "8f", 0, 0.227, 0.5737]]}}, "notes_on_the_results": {"notes": ["Another structure of this formula, one built by analogy in space group Cmce too, with much the same sites, lies 6 meV per atom above the crystal.", "In its magnetic order, a distortion strains the crystal by up to 1.0% and shifts atoms by up to 0.10 Å, which is averaged out in the structure that is given."]}, "run_times": {"relaxation_and_ground_state": ["The learned potential PET-OMat, first guess at the structure, which DFT may not use (20 atoms): 12 s on 4 vCPUs (AMD EPYC).", "r²SCAN single point (20 atoms, 36 k-points, spin-polarised): 3.3 min on 4 vCPUs (Intel Xeon).", "r²SCAN single point, 2 runs (20 atoms, spin-polarised, light settings): 5.5 min (144 k-points) and 15 min (160 k-points) on 16 vCPUs (Intel Xeon).", "r²SCAN relaxation, 4 runs (20 atoms, 144 k-points, spin-polarised): from 22 s (6 steps) to 4.8 min (8 steps) on 16 vCPUs, summing to 9.4 min.", "r²SCAN single point, 59 runs: from 10 s (20 atoms, 144 k-points, light settings) to 5.7 min (20 atoms, 144 k-points, spin-polarised, light settings) on 16 vCPUs, summing to 83 min.", "r²SCAN single point with band energies (20 atoms, 216 k-points, bands at 319 k-points, spin-polarised): 3.3 min on 16 vCPUs (Intel Xeon).", "r²SCAN single point with density of states (20 atoms, 60 k-points, 480-point k-mesh for the density of states, spin-polarised): 32 s on 16 vCPUs (AMD EPYC).", "r²SCAN+SOC single point with density of states (20 atoms, 60 k-points, 480-point k-mesh for the density of states): 3.1 min on 16 vCPUs (Intel Xeon).", "Together these used 32 vCPU-hours."]}}